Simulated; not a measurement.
{"material": "amorphous Ta₀.₇Sc₀.₃O₂.₂ on 4H-SiC", "family": "amorphous insulators on GaN and silicon carbide", "design": {"channel": "4H-SiC", "host": "Ta", "guest": "Sc", "share": 0.3, "nitrogen": 0}, "what": "one periodic stack of amorphous Ta₀.₇Sc₀.₃O₂.₂ and 4H-SiC(0001), with two interfaces", "formula": "Sc9Ta21C120H24O78Si120", "method": "Quenched from the melt with the learned potential PET-MAD, and partly relaxed in r²SCAN with the channel's inner planes held. The barriers use this stack's line-up, HSE06 edges for the channel, and dielectric-dependent PBE0 edges for the vibrating glass. The channel is two mirrored halves, whose backs are capped with hydrogen and face each other across a gap.", "check_against_measurements": {"summary": "Barriers for holes were compared with 18 photoemission values from three groups, mostly of simple oxides on GaN. A change of insulator within one group's values was 0.63 eV off, against 1.03 eV for predicting no change, but among the metal oxides alone it was hardly better than predicting no change. Barriers for electrons failed the same check (1.6 eV off, no better than no change), and oxynitrides, the interface's own dipole and the other properties are unchecked.", "properties": {"barrier for holes": {"bar": "missed, with an error in a change of 0.63 eV, where 0.5 was allowed and predicting no change gives 1.03", "least_change_taken_as_resolved": "0.65 eV"}}, "failed": {"barrier for electrons": "an error in a change of 1.63 eV, against a bar of 0.50 and 1.60 for predicting no change"}}, "known_limit": "Against 12 measured cases on GaN and SiC, ten of this method's conduction edges were within about 0.8 eV, as often high as low. MgO's was about 3 eV too low, and that of an oxide of Al and Ti 1.5 eV too high. So a change in the barrier for electrons between insulators was no better than predicting none.", "caveats": ["By our own rule, a cell is partly crystallised if its cations' strongest Bragg peak is over half a perfect crystal's. Glassy ones have 0.15 to 0.4 of it, and some lie between.", "The hybrid's gaps of these glasses can miss those of real films by about 2 eV either way. Silica's is 9.9 eV against a measured 8.9 (Afanas'ev and Stesmans, 2000), and MgO's barriers on GaN are 2.3 eV for holes and 0.1 for electrons, against a measured 1.2 and 2.8 (Supardan and colleagues, 2019)."], "quench_ps": 13.8, "partly_crystallised": false, "strongest_bragg_peak_of_the_cations": 0.326, "barriers_ev": {"electrons": 0.2, "holes": 2.49}, "r2scan_gap_at_one_k_point_ev": 2.429, "largest_force_left_ev_angstrom": 0.106, "structure_from_learned_potential": {"lattice_angstrom": [[9.228, 5.328, 0.0], [-9.228, 5.328, 0.0], [0.0, 0.0, 45.45]], "sites_fractional": [["Si", 0.0053, 0.5042, 0.6032], ["Si", 0.1716, 0.8416, 0.6037], ["Si", 0.0055, 0.0038, 0.6025], ["Si", 0.1657, 0.339, 0.6048], ["Si", 0.3393, 0.6704, 0.6028], ["Si", 0.3358, 0.1713, 0.6022], ["Si", 0.503, 0.5033, 0.6027], ["Si", 0.6677, 0.8328, 0.603], ["Si", 0.5001, 1.0, 0.6031], ["Si", 0.6721, 0.3376, 0.6049], ["Si", 0.8372, 0.6687, 0.6032], ["Si", 0.8318, 0.1673, 0.6022], ["C", 0.172, 0.6727, 0.5901], ["C", 0.3355, 0.0046, 0.5886], ["C", 0.1684, 0.1728, 0.5896], ["C", 0.3338, 0.5012, 0.5895], ["C", 0.5038, 0.835, 0.5886], ["C", 0.5042, 0.3366, 0.59], ["C", 0.6704, 0.6684, 0.5888], ["C", 0.8357, 0.0007, 0.5898], ["C", 0.6664, 0.1687, 0.5895], ["C", 0.8377, 0.503, 0.5894], ["C", 0.0032, 0.8362, 0.5892], ["C", 0.0001, 0.3351, 0.5893], ["Si", 0.1676, 0.6681, 0.548], ["Si", 0.3335, 0.0006, 0.5475], ["Si", 0.1668, 0.1681, 0.5478], ["Si", 0.333, 0.4999, 0.5478], ["Si", 0.5005, 0.8333, 0.5475], ["Si", 0.5011, 0.3338, 0.548], ["Si", 0.6672, 0.6669, 0.5476], ["Si", 0.8335, 0.9998, 0.5478], ["Si", 0.6664, 0.1673, 0.5479], ["Si", 0.8339, 0.5003, 0.5479], ["Si", 0.0006, 0.8336, 0.5477], ["Si", 0.0, 0.3336, 0.5478], ["C", 0.1667, 0.5, 0.5338], ["C", 0.3333, 0.8333, 0.5338], ["C", 0.1667, 1.0, 0.5338], ["C", 0.3333, 0.3333, 0.5338], ["C", 0.5, 0.6667, 0.5338], ["C", 0.5, 0.1667, 0.5338], ["C", 0.6667, 0.5, 0.5338], ["C", 0.8333, 0.8333, 0.5338], ["C", 0.6667, 1.0, 0.5338], ["C", 0.8333, 0.3333, 0.5338], ["C", 0.0, 0.6667, 0.5338], ["C", 0.0, 0.1667, 0.5338], ["Si", 0.1667, 0.5, 0.4922], ["Si", 0.3333, 0.8333, 0.4922], ["Si", 0.1667, 1.0, 0.4922], ["Si", 0.3333, 0.3333, 0.4922], ["Si", 0.5, 0.6667, 0.4922], ["Si", 0.5, 0.1667, 0.4922], ["Si", 0.6667, 0.5, 0.4922], ["Si", 0.8333, 0.8333, 0.4922], ["Si", 0.6667, 1.0, 0.4922], ["Si", 0.8333, 0.3333, 0.4922], ["Si", 0.0, 0.6667, 0.4922], ["Si", 0.0, 0.1667, 0.4922], ["C", 0.1667, 0.6667, 0.4783], ["C", 0.3333, 0.0, 0.4783], ["C", 0.1667, 0.1667, 0.4783], ["C", 0.3333, 0.5, 0.4783], ["C", 0.5, 0.8333, 0.4783], ["C", 0.5, 0.3333, 0.4783], ["C", 0.6667, 0.6667, 0.4783], ["C", 0.8333, 0.0, 0.4783], ["C", 0.6667, 0.1667, 0.4783], ["C", 0.8333, 0.5, 0.4783], ["C", 0.0, 0.8333, 0.4783], ["C", 0.0, 0.3333, 0.4783], ["Si", 0.1667, 0.6667, 0.4367], ["Si", 0.3333, 0.0, 0.4367], ["Si", 0.1667, 0.1667, 0.4367], ["Si", 0.3333, 0.5, 0.4367], ["Si", 0.5, 0.8333, 0.4367], ["Si", 0.5, 0.3333, 0.4367], ["Si", 0.6667, 0.6667, 0.4367], ["Si", 0.8333, 0.0, 0.4367], ["Si", 0.6667, 0.1667, 0.4367], ["Si", 0.8333, 0.5, 0.4367], ["Si", 0.0, 0.8333, 0.4367], ["Si", 0.0, 0.3333, 0.4367], ["C", 1.0, 0.5, 0.423], ["C", 0.1667, 0.8333, 0.423], ["C", 0.0, 0.0, 0.423], ["C", 0.1667, 0.3333, 0.423], ["C", 0.3333, 0.6667, 0.423], ["C", 0.3333, 0.1667, 0.423], ["C", 0.5, 0.5, 0.423], ["C", 0.6667, 0.8333, 0.423], ["C", 0.5, 1.0, 0.423], ["C", 0.6667, 0.3333, 0.423], ["C", 0.8333, 0.6667, 0.423], ["C", 0.8333, 0.1667, 0.423], ["Si", 1.0, 0.5, 0.3814], ["Si", 0.1667, 0.8333, 0.3814], ["Si", 0.0, 0.0, 0.3814], ["Si", 0.1667, 0.3333, 0.3814], ["Si", 0.3333, 0.6667, 0.3814], ["Si", 0.3333, 0.1667, 0.3814], ["Si", 0.5, 0.5, 0.3814], ["Si", 0.6667, 0.8333, 0.3814], ["Si", 0.5, 1.0, 0.3814], ["Si", 0.6667, 0.3333, 0.3814], ["Si", 0.8333, 0.6667, 0.3814], ["Si", 0.8333, 0.1667, 0.3814], ["C", 0.1667, 0.6667, 0.3675], ["C", 0.3333, 0.0, 0.3675], ["C", 0.1667, 0.1667, 0.3675], ["C", 0.3333, 0.5, 0.3675], ["C", 0.5, 0.8333, 0.3675], ["C", 0.5, 0.3333, 0.3675], ["C", 0.6667, 0.6667, 0.3675], ["C", 0.8333, 0.0, 0.3675], ["C", 0.6667, 0.1667, 0.3675], ["C", 0.8333, 0.5, 0.3675], ["C", 0.0, 0.8333, 0.3675], ["C", 0.0, 0.3333, 0.3675], ["H", 0.1667, 0.6667, 0.3439], ["H", 0.3333, 0.0, 0.3439], ["H", 0.1667, 0.1667, 0.3439], ["H", 0.3333, 0.5, 0.3439], ["H", 0.5, 0.8333, 0.3439], ["H", 0.5, 0.3333, 0.3439], ["H", 0.6667, 0.6667, 0.3439], ["H", 0.8333, 0.0, 0.3439], ["H", 0.6667, 0.1667, 0.3439], ["H", 0.8333, 0.5, 0.3439], ["H", 0.0, 0.8333, 0.3439], ["H", 0.0, 0.3333, 0.3439], ["Si", 0.9979, 0.498, 0.0007], ["Si", 0.1653, 0.8335, 0.9985], ["Si", 0.9971, 0.0007, 0.0003], ["Si", 0.1627, 0.3315, 0.999], ["Si", 0.3295, 0.6649, 0.0001], ["Si", 0.3293, 0.1669, 0.9984], ["Si", 0.5002, 0.4985, 0.0003], ["Si", 0.6649, 0.8333, 0.0006], ["Si", 0.4993, 0.999, 0.9987], ["Si", 0.6642, 0.3333, 0.9987], ["Si", 0.8349, 0.666, 0.9986], ["Si", 0.8301, 0.1631, 0.0005], ["C", 0.165, 0.6669, 0.0136], ["C", 0.3327, 0.0, 0.0122], ["C", 0.1648, 0.1677, 0.0138], ["C", 0.3313, 0.4987, 0.013], ["C", 0.4966, 0.8317, 0.0136], ["C", 0.4974, 0.3314, 0.0135], ["C", 0.6678, 0.6668, 0.0132], ["C", 0.83, 0.998, 0.0146], ["C", 0.6641, 0.1659, 0.013], ["C", 0.832, 0.4993, 0.0134], ["C", 0.9994, 0.8329, 0.0129], ["C", 0.9974, 0.331, 0.0136], ["Si", 0.1665, 0.6671, 0.0553], ["Si", 0.3333, 0.0001, 0.0546], ["Si", 0.1667, 0.1673, 0.0551], ["Si", 0.3328, 0.4994, 0.0551], ["Si", 0.4992, 0.8332, 0.0553], ["Si", 0.4993, 0.3327, 0.055], ["Si", 0.6674, 0.6668, 0.0551], ["Si", 0.8328, 0.9996, 0.0557], ["Si", 0.6659, 0.1665, 0.055], ["Si", 0.8329, 0.5, 0.0551], ["Si", 1.0, 0.833, 0.0549], ["Si", 0.9995, 0.3326, 0.0553], ["C", 0.1667, 0.5, 0.0691], ["C", 0.3333, 0.8333, 0.0691], ["C", 0.1667, 1.0, 0.0691], ["C", 0.3333, 0.3333, 0.0691], ["C", 0.5, 0.6667, 0.0691], ["C", 0.5, 0.1667, 0.0691], ["C", 0.6667, 0.5, 0.0691], ["C", 0.8333, 0.8333, 0.0691], ["C", 0.6667, 1.0, 0.0691], ["C", 0.8333, 0.3333, 0.0691], ["C", 0.0, 0.6667, 0.0691], ["C", 0.0, 0.1667, 0.0691], ["Si", 0.1667, 0.5, 0.1108], ["Si", 0.3333, 0.8333, 0.1108], ["Si", 0.1667, 1.0, 0.1108], ["Si", 0.3333, 0.3333, 0.1108], ["Si", 0.5, 0.6667, 0.1108], ["Si", 0.5, 0.1667, 0.1108], ["Si", 0.6667, 0.5, 0.1108], ["Si", 0.8333, 0.8333, 0.1108], ["Si", 0.6667, 1.0, 0.1108], ["Si", 0.8333, 0.3333, 0.1108], ["Si", 0.0, 0.6667, 0.1108], ["Si", 0.0, 0.1667, 0.1108], ["C", 0.1667, 0.6667, 0.1247], ["C", 0.3333, 0.0, 0.1247], ["C", 0.1667, 0.1667, 0.1247], ["C", 0.3333, 0.5, 0.1247], ["C", 0.5, 0.8333, 0.1247], ["C", 0.5, 0.3333, 0.1247], ["C", 0.6667, 0.6667, 0.1247], ["C", 0.8333, 0.0, 0.1247], ["C", 0.6667, 0.1667, 0.1247], ["C", 0.8333, 0.5, 0.1247], ["C", 0.0, 0.8333, 0.1247], ["C", 0.0, 0.3333, 0.1247], ["Si", 0.1667, 0.6667, 0.1662], ["Si", 0.3333, 0.0, 0.1662], ["Si", 0.1667, 0.1667, 0.1662], ["Si", 0.3333, 0.5, 0.1662], ["Si", 0.5, 0.8333, 0.1662], ["Si", 0.5, 0.3333, 0.1662], ["Si", 0.6667, 0.6667, 0.1662], ["Si", 0.8333, 0.0, 0.1662], ["Si", 0.6667, 0.1667, 0.1662], ["Si", 0.8333, 0.5, 0.1662], ["Si", 0.0, 0.8333, 0.1662], ["Si", 0.0, 0.3333, 0.1662], ["C", 1.0, 0.5, 0.1799], ["C", 0.1667, 0.8333, 0.1799], ["C", 0.0, 0.0, 0.1799], ["C", 0.1667, 0.3333, 0.1799], ["C", 0.3333, 0.6667, 0.1799], ["C", 0.3333, 0.1667, 0.1799], ["C", 0.5, 0.5, 0.1799], ["C", 0.6667, 0.8333, 0.1799], ["C", 0.5, 1.0, 0.1799], ["C", 0.6667, 0.3333, 0.1799], ["C", 0.8333, 0.6667, 0.1799], ["C", 0.8333, 0.1667, 0.1799], ["Si", 1.0, 0.5, 0.2216], ["Si", 0.1667, 0.8333, 0.2216], ["Si", 0.0, 0.0, 0.2216], ["Si", 0.1667, 0.3333, 0.2216], ["Si", 0.3333, 0.6667, 0.2216], ["Si", 0.3333, 0.1667, 0.2216], ["Si", 0.5, 0.5, 0.2216], ["Si", 0.6667, 0.8333, 0.2216], ["Si", 0.5, 1.0, 0.2216], ["Si", 0.6667, 0.3333, 0.2216], ["Si", 0.8333, 0.6667, 0.2216], ["Si", 0.8333, 0.1667, 0.2216], ["C", 0.1667, 0.6667, 0.2355], ["C", 0.3333, 0.0, 0.2355], ["C", 0.1667, 0.1667, 0.2355], ["C", 0.3333, 0.5, 0.2355], ["C", 0.5, 0.8333, 0.2355], ["C", 0.5, 0.3333, 0.2355], ["C", 0.6667, 0.6667, 0.2355], ["C", 0.8333, 0.0, 0.2355], ["C", 0.6667, 0.1667, 0.2355], ["C", 0.8333, 0.5, 0.2355], ["C", 0.0, 0.8333, 0.2355], ["C", 0.0, 0.3333, 0.2355], ["H", 0.1667, 0.6667, 0.259], ["H", 0.3333, 0.0, 0.259], ["H", 0.1667, 0.1667, 0.259], ["H", 0.3333, 0.5, 0.259], ["H", 0.5, 0.8333, 0.259], ["H", 0.5, 0.3333, 0.259], ["H", 0.6667, 0.6667, 0.259], ["H", 0.8333, 0.0, 0.259], ["H", 0.6667, 0.1667, 0.259], ["H", 0.8333, 0.5, 0.259], ["H", 0.0, 0.8333, 0.259], ["H", 0.0, 0.3333, 0.259], ["O", 0.7982, 0.4155, 0.7742], ["O", 0.0389, 0.0072, 0.8459], ["Sc", 0.1492, 0.1385, 0.939], ["Ta", 0.962, 0.5903, 0.7929], ["O", 0.1765, 0.6431, 0.6858], ["Ta", 0.8063, 0.9368, 0.7665], ["O", 0.1539, 0.3346, 0.9621], ["O", 0.0554, 0.7928, 0.8034], ["O", 0.8699, 0.6009, 0.7028], ["O", 0.3372, 0.1041, 0.8499], ["O", 0.4893, 0.4141, 0.8421], ["Ta", 0.609, 0.366, 0.7641], ["O", 0.5009, 0.2533, 0.7955], ["O", 0.82, 0.1559, 0.638], ["O", 0.2205, 0.1587, 0.7007], ["O", 0.9929, 0.3598, 0.9093], ["O", 0.3172, 0.1666, 0.6382], ["O", 0.6034, 0.8211, 0.7558], ["O", 0.6535, 0.8383, 0.9642], ["Ta", 0.9455, 0.8158, 0.8342], ["O", 0.2248, 0.3866, 0.8449], ["O", 0.0523, 0.793, 0.8654], ["O", 0.0109, 0.4965, 0.9647], ["O", 0.4768, 0.6261, 0.8723], ["O", 0.1947, 0.3678, 0.7744], ["Sc", 0.852, 0.5028, 0.6641], ["O", 0.7575, 0.7352, 0.8562], ["Ta", 0.1629, 0.2464, 0.7399], ["Ta", 0.6571, 0.7861, 0.8836], ["Ta", 0.9836, 0.7622, 0.7261], ["O", 0.9938, 0.0099, 0.9651], ["O", 0.5135, 0.8338, 0.9156], ["O", 0.8447, 0.6718, 0.6394], ["Sc", 0.3399, 0.8372, 0.6653], ["O", 0.333, 0.0085, 0.6868], ["O", 0.483, 0.8005, 0.693], ["O", 0.8696, 0.262, 0.8574], ["Ta", 0.8124, 0.1509, 0.6788], ["Ta", 0.2368, 0.4753, 0.8098], ["O", 0.2997, 0.4879, 0.9141], ["O", 0.7957, 0.8207, 0.8011], ["O", 0.7688, 0.0633, 0.737], ["Ta", 0.6876, 0.0058, 0.9365], ["O", 0.8146, 0.5849, 0.8187], ["Sc", 0.4878, 0.6496, 0.939], ["Sc", 0.3367, 0.8578, 0.9319], ["O", 0.6277, 0.0782, 0.6926], ["O", 0.6046, 0.1282, 0.8245], ["Ta", 0.1847, 0.0366, 0.6666], ["O", 0.3099, 0.9657, 0.9], ["Ta", 0.1341, 0.4867, 0.9347], ["O", 0.0281, 0.8722, 0.6879], ["O", 0.1841, 0.8649, 0.64], ["O", 0.9221, 0.3554, 0.6843], ["Ta", 0.8063, 0.3291, 0.8926], ["Ta", 0.1424, 0.4628, 0.6756], ["Ta", 0.574, 0.9336, 0.7259], ["O", 0.8411, 0.6593, 0.962], ["Ta", 0.1734, 0.997, 0.8799], ["O", 0.0164, 0.5103, 0.6391], ["Sc", 0.8388, 0.8329, 0.6666], ["O", 0.3239, 0.6585, 0.963], ["O", 0.0223, 0.6508, 0.7542], ["O", 0.6675, 0.9321, 0.8541], ["O", 0.0556, 0.9324, 0.9146], ["O", 0.6671, 0.6805, 0.9164], ["O", 0.4854, 0.9791, 0.6379], ["O", 0.5546, 0.2639, 0.728], ["O", 0.174, 0.932, 0.7379], ["O", 0.426, 0.6112, 0.8076], ["O", 0.4442, 0.9831, 0.7413], ["Sc", 0.6612, 0.4859, 0.9359], ["O", 0.6586, 0.3163, 0.8671], ["O", 0.3124, 0.1658, 0.9628], ["O", 0.8742, 0.0226, 0.6859], ["O", 0.6044, 0.5314, 0.7725], ["O", 0.1537, 0.3521, 0.6407], ["O", 0.8287, 0.0818, 0.7973], ["O", 0.5047, 0.9887, 0.9619], ["O", 0.0083, 0.0833, 0.754], ["O", 0.8567, 0.8104, 0.7432], ["O", 0.3506, 0.6737, 0.6393], ["O", 0.0191, 0.0005, 0.6391], ["O", 0.6877, 0.1641, 0.9137], ["Ta", 0.367, 0.4113, 0.8805], ["Ta", 0.7557, 0.1018, 0.8332], ["O", 0.1656, 0.828, 0.962], ["O", 0.6664, 0.8196, 0.6393], ["O", 0.0946, 0.5372, 0.8091], ["O", 0.1119, 0.3408, 0.7119], ["Ta", 0.3504, 0.0909, 0.7264], ["Sc", 0.9996, 0.7257, 0.9306], ["Sc", 0.6222, 0.611, 0.814], ["O", 0.8168, 0.142, 0.9644], ["O", 0.3285, 0.2321, 0.7509], ["O", 0.3387, 0.5059, 0.6857], ["O", 0.661, 0.3436, 0.9633], ["Ta", 0.5121, 0.2454, 0.8376], ["O", 0.7891, 0.9696, 0.9079], ["O", 0.1566, 0.663, 0.9185], ["O", 0.8374, 0.5058, 0.9105], ["Ta", 0.5053, 0.6491, 0.6676], ["O", 0.6653, 0.688, 0.6889], ["O", 0.502, 0.4029, 0.9031], ["O", 0.69, 0.3529, 0.6403], ["O", 0.5054, 0.5193, 0.6383], ["O", 0.2214, 0.2017, 0.8929], ["O", 0.5122, 0.5089, 0.9641]]}, "structure_after_r2scan": {"lattice_angstrom": [[9.228, 5.328, 0.0], [-9.228, 5.328, 0.0], [0.0, 0.0, 45.45]], "sites_fractional": [["Si", 0.0046, 0.5026, 0.6032], ["Si", 0.1707, 0.8399, 0.6035], ["Si", 0.0045, 0.0023, 0.6025], ["Si", 0.165, 0.3376, 0.6045], ["Si", 0.3385, 0.6688, 0.6027], ["Si", 0.335, 0.1698, 0.6023], ["Si", 0.5017, 0.5014, 0.6025], ["Si", 0.6666, 0.8313, 0.603], ["Si", 0.4997, 0.9988, 0.6032], ["Si", 0.6711, 0.3357, 0.6048], ["Si", 0.8362, 0.6671, 0.6031], ["Si", 0.8311, 0.166, 0.6022], ["C", 0.1712, 0.6713, 0.5902], ["C", 0.3352, 0.0035, 0.5888], ["C", 0.1678, 0.1715, 0.5898], ["C", 0.3333, 0.5, 0.5894], ["C", 0.503, 0.8339, 0.5887], ["C", 0.5032, 0.3351, 0.5902], ["C", 0.6693, 0.667, 0.589], ["C", 0.8351, 0.9997, 0.59], ["C", 0.6659, 0.1672, 0.5896], ["C", 0.837, 0.5018, 0.5895], ["C", 0.0023, 0.8349, 0.5893], ["C", 0.9992, 0.3336, 0.5894], ["Si", 0.1675, 0.6679, 0.548], ["Si", 0.3336, 0.0005, 0.5476], ["Si", 0.1666, 0.1679, 0.5478], ["Si", 0.3329, 0.4997, 0.5478], ["Si", 0.5006, 0.8332, 0.5475], ["Si", 0.5009, 0.3335, 0.548], ["Si", 0.6671, 0.6666, 0.5476], ["Si", 0.8334, 0.9995, 0.5478], ["Si", 0.6662, 0.167, 0.5479], ["Si", 0.8339, 0.5001, 0.5479], ["Si", 0.0005, 0.8334, 0.5477], ["Si", 0.9998, 0.3333, 0.5478], ["C", 0.1667, 0.5, 0.5338], ["C", 0.3333, 0.8333, 0.5338], ["C", 0.1667, 1.0, 0.5338], ["C", 0.3333, 0.3333, 0.5338], ["C", 0.5, 0.6667, 0.5338], ["C", 0.5, 0.1667, 0.5338], ["C", 0.6667, 0.5, 0.5338], ["C", 0.8333, 0.8333, 0.5338], ["C", 0.6667, 1.0, 0.5338], ["C", 0.8333, 0.3333, 0.5338], ["C", 0.0, 0.6667, 0.5338], ["C", 0.0, 0.1667, 0.5338], ["Si", 0.1667, 0.5, 0.4922], ["Si", 0.3333, 0.8333, 0.4922], ["Si", 0.1667, 1.0, 0.4922], ["Si", 0.3333, 0.3333, 0.4922], ["Si", 0.5, 0.6667, 0.4922], ["Si", 0.5, 0.1667, 0.4922], ["Si", 0.6667, 0.5, 0.4922], ["Si", 0.8333, 0.8333, 0.4922], ["Si", 0.6667, 1.0, 0.4922], ["Si", 0.8333, 0.3333, 0.4922], ["Si", 0.0, 0.6667, 0.4922], ["Si", 0.0, 0.1667, 0.4922], ["C", 0.1667, 0.6667, 0.4783], ["C", 0.3333, 0.0, 0.4783], ["C", 0.1667, 0.1667, 0.4783], ["C", 0.3333, 0.5, 0.4783], ["C", 0.5, 0.8333, 0.4783], ["C", 0.5, 0.3333, 0.4783], ["C", 0.6667, 0.6667, 0.4783], ["C", 0.8333, 0.0, 0.4783], ["C", 0.6667, 0.1667, 0.4783], ["C", 0.8333, 0.5, 0.4783], ["C", 0.0, 0.8333, 0.4783], ["C", 0.0, 0.3333, 0.4783], ["Si", 0.1667, 0.6667, 0.4367], ["Si", 0.3333, 0.0, 0.4367], ["Si", 0.1667, 0.1667, 0.4367], ["Si", 0.3333, 0.5, 0.4367], ["Si", 0.5, 0.8333, 0.4367], ["Si", 0.5, 0.3333, 0.4367], ["Si", 0.6667, 0.6667, 0.4367], ["Si", 0.8333, 0.0, 0.4367], ["Si", 0.6667, 0.1667, 0.4367], ["Si", 0.8333, 0.5, 0.4367], ["Si", 0.0, 0.8333, 0.4367], ["Si", 0.0, 0.3333, 0.4367], ["C", 1.0, 0.5, 0.423], ["C", 0.1667, 0.8333, 0.423], ["C", 0.0, 0.0, 0.423], ["C", 0.1667, 0.3333, 0.423], ["C", 0.3333, 0.6667, 0.423], ["C", 0.3333, 0.1667, 0.423], ["C", 0.5, 0.5, 0.423], ["C", 0.6667, 0.8333, 0.423], ["C", 0.5, 1.0, 0.423], ["C", 0.6667, 0.3333, 0.423], ["C", 0.8333, 0.6667, 0.423], ["C", 0.8333, 0.1667, 0.423], ["Si", 1.0, 0.5, 0.3814], ["Si", 0.1667, 0.8333, 0.3814], ["Si", 0.0, 0.0, 0.3814], ["Si", 0.1667, 0.3333, 0.3814], ["Si", 0.3333, 0.6667, 0.3814], ["Si", 0.3333, 0.1667, 0.3814], ["Si", 0.5, 0.5, 0.3814], ["Si", 0.6667, 0.8333, 0.3814], ["Si", 0.5, 1.0, 0.3814], ["Si", 0.6667, 0.3333, 0.3814], ["Si", 0.8333, 0.6667, 0.3814], ["Si", 0.8333, 0.1667, 0.3814], ["C", 0.1667, 0.6667, 0.3675], ["C", 0.3333, 0.0, 0.3675], ["C", 0.1667, 0.1667, 0.3675], ["C", 0.3333, 0.5, 0.3675], ["C", 0.5, 0.8333, 0.3675], ["C", 0.5, 0.3333, 0.3675], ["C", 0.6667, 0.6667, 0.3675], ["C", 0.8333, 0.0, 0.3675], ["C", 0.6667, 0.1667, 0.3675], ["C", 0.8333, 0.5, 0.3675], ["C", 0.0, 0.8333, 0.3675], ["C", 0.0, 0.3333, 0.3675], ["H", 0.1667, 0.6667, 0.3439], ["H", 0.3333, 0.0, 0.3439], ["H", 0.1667, 0.1667, 0.3439], ["H", 0.3333, 0.5, 0.3439], ["H", 0.5, 0.8333, 0.3439], ["H", 0.5, 0.3333, 0.3439], ["H", 0.6667, 0.6667, 0.3439], ["H", 0.8333, 0.0, 0.3439], ["H", 0.6667, 0.1667, 0.3439], ["H", 0.8333, 0.5, 0.3439], ["H", 0.0, 0.8333, 0.3439], ["H", 0.0, 0.3333, 0.3439], ["Si", 0.9972, 0.4967, 0.001], ["Si", 0.1647, 0.8321, 0.9989], ["Si", 0.9965, 0.9995, 0.0004], ["Si", 0.1622, 0.3305, 0.9995], ["Si", 0.3291, 0.6636, 0.0004], ["Si", 0.3288, 0.1655, 0.9987], ["Si", 0.4996, 0.4972, 0.0005], ["Si", 0.6644, 0.8321, 0.0009], ["Si", 0.4988, 0.998, 0.999], ["Si", 0.6635, 0.332, 0.999], ["Si", 0.8343, 0.6647, 0.9988], ["Si", 0.8295, 0.162, 0.0009], ["C", 0.1644, 0.6656, 0.0137], ["C", 0.3323, 0.9989, 0.0123], ["C", 0.1643, 0.1664, 0.014], ["C", 0.3311, 0.4976, 0.0131], ["C", 0.4963, 0.8307, 0.0137], ["C", 0.4968, 0.3303, 0.0136], ["C", 0.6673, 0.6658, 0.0132], ["C", 0.8298, 0.997, 0.0147], ["C", 0.6637, 0.165, 0.0131], ["C", 0.8315, 0.4981, 0.0135], ["C", 0.999, 0.832, 0.013], ["C", 0.9967, 0.3298, 0.0138], ["Si", 0.1664, 0.6669, 0.0553], ["Si", 0.3332, 0.9999, 0.0546], ["Si", 0.1665, 0.1671, 0.0552], ["Si", 0.3327, 0.4991, 0.0552], ["Si", 0.499, 0.8329, 0.0553], ["Si", 0.4991, 0.3324, 0.0551], ["Si", 0.6674, 0.6667, 0.0551], ["Si", 0.8327, 0.9993, 0.0557], ["Si", 0.6657, 0.1663, 0.055], ["Si", 0.8329, 0.4997, 0.0551], ["Si", 0.9998, 0.8328, 0.0549], ["Si", 0.9993, 0.3322, 0.0554], ["C", 0.1667, 0.5, 0.0691], ["C", 0.3333, 0.8333, 0.0691], ["C", 0.1667, 1.0, 0.0691], ["C", 0.3333, 0.3333, 0.0691], ["C", 0.5, 0.6667, 0.0691], ["C", 0.5, 0.1667, 0.0691], ["C", 0.6667, 0.5, 0.0691], ["C", 0.8333, 0.8333, 0.0691], ["C", 0.6667, 1.0, 0.0691], ["C", 0.8333, 0.3333, 0.0691], ["C", 0.0, 0.6667, 0.0691], ["C", 0.0, 0.1667, 0.0691], ["Si", 0.1667, 0.5, 0.1108], ["Si", 0.3333, 0.8333, 0.1108], ["Si", 0.1667, 1.0, 0.1108], ["Si", 0.3333, 0.3333, 0.1108], ["Si", 0.5, 0.6667, 0.1108], ["Si", 0.5, 0.1667, 0.1108], ["Si", 0.6667, 0.5, 0.1108], ["Si", 0.8333, 0.8333, 0.1108], ["Si", 0.6667, 1.0, 0.1108], ["Si", 0.8333, 0.3333, 0.1108], ["Si", 0.0, 0.6667, 0.1108], ["Si", 0.0, 0.1667, 0.1108], ["C", 0.1667, 0.6667, 0.1247], ["C", 0.3333, 0.0, 0.1247], ["C", 0.1667, 0.1667, 0.1247], ["C", 0.3333, 0.5, 0.1247], ["C", 0.5, 0.8333, 0.1247], ["C", 0.5, 0.3333, 0.1247], ["C", 0.6667, 0.6667, 0.1247], ["C", 0.8333, 0.0, 0.1247], ["C", 0.6667, 0.1667, 0.1247], ["C", 0.8333, 0.5, 0.1247], ["C", 0.0, 0.8333, 0.1247], ["C", 0.0, 0.3333, 0.1247], ["Si", 0.1667, 0.6667, 0.1662], ["Si", 0.3333, 0.0, 0.1662], ["Si", 0.1667, 0.1667, 0.1662], ["Si", 0.3333, 0.5, 0.1662], ["Si", 0.5, 0.8333, 0.1662], ["Si", 0.5, 0.3333, 0.1662], ["Si", 0.6667, 0.6667, 0.1662], ["Si", 0.8333, 0.0, 0.1662], ["Si", 0.6667, 0.1667, 0.1662], ["Si", 0.8333, 0.5, 0.1662], ["Si", 0.0, 0.8333, 0.1662], ["Si", 0.0, 0.3333, 0.1662], ["C", 1.0, 0.5, 0.1799], ["C", 0.1667, 0.8333, 0.1799], ["C", 0.0, 0.0, 0.1799], ["C", 0.1667, 0.3333, 0.1799], ["C", 0.3333, 0.6667, 0.1799], ["C", 0.3333, 0.1667, 0.1799], ["C", 0.5, 0.5, 0.1799], ["C", 0.6667, 0.8333, 0.1799], ["C", 0.5, 1.0, 0.1799], ["C", 0.6667, 0.3333, 0.1799], ["C", 0.8333, 0.6667, 0.1799], ["C", 0.8333, 0.1667, 0.1799], ["Si", 1.0, 0.5, 0.2216], ["Si", 0.1667, 0.8333, 0.2216], ["Si", 0.0, 0.0, 0.2216], ["Si", 0.1667, 0.3333, 0.2216], ["Si", 0.3333, 0.6667, 0.2216], ["Si", 0.3333, 0.1667, 0.2216], ["Si", 0.5, 0.5, 0.2216], ["Si", 0.6667, 0.8333, 0.2216], ["Si", 0.5, 1.0, 0.2216], ["Si", 0.6667, 0.3333, 0.2216], ["Si", 0.8333, 0.6667, 0.2216], ["Si", 0.8333, 0.1667, 0.2216], ["C", 0.1667, 0.6667, 0.2355], ["C", 0.3333, 0.0, 0.2355], ["C", 0.1667, 0.1667, 0.2355], ["C", 0.3333, 0.5, 0.2355], ["C", 0.5, 0.8333, 0.2355], ["C", 0.5, 0.3333, 0.2355], ["C", 0.6667, 0.6667, 0.2355], ["C", 0.8333, 0.0, 0.2355], ["C", 0.6667, 0.1667, 0.2355], ["C", 0.8333, 0.5, 0.2355], ["C", 0.0, 0.8333, 0.2355], ["C", 0.0, 0.3333, 0.2355], ["H", 0.1667, 0.6667, 0.259], ["H", 0.3333, 0.0, 0.259], ["H", 0.1667, 0.1667, 0.259], ["H", 0.3333, 0.5, 0.259], ["H", 0.5, 0.8333, 0.259], ["H", 0.5, 0.3333, 0.259], ["H", 0.6667, 0.6667, 0.259], ["H", 0.8333, 0.0, 0.259], ["H", 0.6667, 0.1667, 0.259], ["H", 0.8333, 0.5, 0.259], ["H", 0.0, 0.8333, 0.259], ["H", 0.0, 0.3333, 0.259], ["O", 0.792, 0.406, 0.7758], ["O", 0.0376, 0.0028, 0.846], ["Sc", 0.1483, 0.1374, 0.9396], ["Ta", 0.96, 0.584, 0.7934], ["O", 0.1743, 0.6398, 0.6861], ["Ta", 0.8042, 0.9327, 0.7663], ["O", 0.1536, 0.3336, 0.9626], ["O", 0.0551, 0.7861, 0.8045], ["O", 0.8651, 0.5927, 0.7032], ["O", 0.3368, 0.1019, 0.8512], ["O", 0.4879, 0.4096, 0.8428], ["Ta", 0.6045, 0.358, 0.7645], ["O", 0.4974, 0.2454, 0.796], ["O", 0.8189, 0.1542, 0.6382], ["O", 0.2177, 0.1506, 0.7009], ["O", 0.9919, 0.3545, 0.91], ["O", 0.3164, 0.1631, 0.6385], ["O", 0.6016, 0.8159, 0.7558], ["O", 0.6523, 0.8359, 0.9645], ["Ta", 0.943, 0.8107, 0.8345], ["O", 0.2236, 0.3798, 0.8449], ["O", 0.0489, 0.7894, 0.8663], ["O", 0.0098, 0.4943, 0.965], ["O", 0.4748, 0.6218, 0.8732], ["O", 0.1942, 0.3607, 0.7746], ["Sc", 0.8489, 0.4994, 0.6636], ["O", 0.7559, 0.7308, 0.8568], ["Ta", 0.1611, 0.2411, 0.7398], ["Ta", 0.6554, 0.7826, 0.8842], ["Ta", 0.9792, 0.7557, 0.7258], ["O", 0.9927, 0.0089, 0.9653], ["O", 0.5123, 0.8312, 0.916], ["O", 0.8433, 0.6692, 0.6395], ["Sc", 0.3396, 0.8344, 0.6648], ["O", 0.3286, 0.0002, 0.6872], ["O", 0.4825, 0.7985, 0.6928], ["O", 0.8689, 0.2582, 0.8574], ["Ta", 0.8119, 0.1495, 0.6789], ["Ta", 0.2351, 0.4695, 0.8097], ["O", 0.2984, 0.4851, 0.9146], ["O", 0.795, 0.816, 0.8016], ["O", 0.7677, 0.0576, 0.7374], ["Ta", 0.6863, 0.0039, 0.9372], ["O", 0.813, 0.5814, 0.8192], ["Sc", 0.4872, 0.6475, 0.9394], ["Sc", 0.3351, 0.8546, 0.9323], ["O", 0.6281, 0.0771, 0.6935], ["O", 0.6022, 0.1222, 0.8257], ["Ta", 0.183, 0.0313, 0.666], ["O", 0.3058, 0.9605, 0.9005], ["Ta", 0.1327, 0.4833, 0.9353], ["O", 0.0237, 0.8669, 0.6881], ["O", 0.1818, 0.8612, 0.6401], ["O", 0.9217, 0.3544, 0.6847], ["Ta", 0.8072, 0.3264, 0.8928], ["Ta", 0.1403, 0.4603, 0.6751], ["Ta", 0.5715, 0.9285, 0.7258], ["O", 0.84, 0.6568, 0.9623], ["Ta", 0.17, 0.9931, 0.8805], ["O", 0.015, 0.5083, 0.6393], ["Sc", 0.8357, 0.8296, 0.6662], ["O", 0.323, 0.6558, 0.9633], ["O", 0.0149, 0.6434, 0.7547], ["O", 0.6664, 0.9279, 0.8549], ["O", 0.0546, 0.9301, 0.9153], ["O", 0.6667, 0.6768, 0.9168], ["O", 0.4849, 0.9775, 0.6381], ["O", 0.5513, 0.2567, 0.7285], ["O", 0.1712, 0.9221, 0.7382], ["O", 0.4241, 0.6073, 0.8081], ["O", 0.4427, 0.9772, 0.7422], ["Sc", 0.659, 0.481, 0.9363], ["O", 0.6593, 0.3147, 0.8674], ["O", 0.3117, 0.164, 0.9631], ["O", 0.8696, 0.0179, 0.6861], ["O", 0.6006, 0.5239, 0.7731], ["O", 0.1532, 0.3504, 0.6407], ["O", 0.8235, 0.074, 0.7973], ["O", 0.5038, 0.9868, 0.9621], ["O", 0.0073, 0.0776, 0.7542], ["O", 0.8533, 0.8035, 0.7435], ["O", 0.3491, 0.6706, 0.6394], ["O", 0.0172, 0.9977, 0.6393], ["O", 0.6873, 0.1624, 0.914], ["Ta", 0.3637, 0.4073, 0.8808], ["Ta", 0.7543, 0.0966, 0.8336], ["O", 0.1653, 0.8264, 0.9623], ["O", 0.6635, 0.8162, 0.6394], ["O", 0.0929, 0.5312, 0.8093], ["O", 0.1086, 0.3324, 0.7113], ["Ta", 0.3466, 0.0819, 0.7265], ["Sc", 0.9991, 0.7228, 0.9313], ["Sc", 0.6205, 0.609, 0.8139], ["O", 0.8162, 0.1405, 0.9647], ["O", 0.3241, 0.2214, 0.7512], ["O", 0.3366, 0.5049, 0.6863], ["O", 0.66, 0.3407, 0.9637], ["Ta", 0.5111, 0.2413, 0.8382], ["O", 0.7868, 0.9647, 0.9089], ["O", 0.1557, 0.6592, 0.9189], ["O", 0.8372, 0.5019, 0.9111], ["Ta", 0.5029, 0.6447, 0.6671], ["O", 0.6629, 0.6837, 0.6887], ["O", 0.4981, 0.3983, 0.9036], ["O", 0.6883, 0.3491, 0.6403], ["O", 0.5021, 0.5142, 0.6384], ["O", 0.2177, 0.1982, 0.8936], ["O", 0.511, 0.5068, 0.9643]]}, "definitions": "The barrier for holes is the channel's valence edge less the insulator's, and that for electrons is the insulator's conduction edge less the channel's. By our own rule, the glass's valence edge passes over one filled level for every 20 anions, which in oxides usually puts it 0.2 to 0.7 eV under the highest, and with nitrogen can put it further. Its conduction edge passes over up to as many empty levels that are spread over fewer than ten atoms.", "run_times": ["r²SCAN and HSE06 on the channel's crystal (8 atoms): 8 s on 16 vCPUs (Intel Xeon).", "melt, quench and vibrations of the glass with PET-MAD, 6 runs (96 atoms): 1,505 to 1,688 s each on 4 vCPUs (AMD EPYC).", "r²SCAN relaxation of the glass in the DFT code, 6 runs (96 atoms): 323 to 549 s each on 16 vCPUs (Intel Xeon).", "levels of the glass in the DFT code, once with HSE06 and twice with dielectric-dependent PBE0, 6 runs (96 atoms): 288 to 812 s each on 16 vCPUs (Intel Xeon).", "melt and quench of the insulator on the channel with PET-MAD, 10 runs (276 atoms): 730 to 1,356 s each on 16 vCPUs (AMD EPYC, Intel Xeon).", "r²SCAN relaxation of the stack in the DFT code, 10 runs (372 atoms): 285 to 826 s each on 16 vCPUs (AMD EPYC, Intel Xeon)."]}